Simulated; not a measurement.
{"formula": "Cs4CdCl6", "space_group": "R-3c", "property": "orbital make-up of the electronic states", "method": {"name": "r²SCAN+rVV10, with Löwdin's projections of the states", "program": "our DFT code", "known_error": "In our tests on 61 crystals, our DFT code and VASP agreed within 0.05 eV on a centre and 1 point on a share nine times in ten, but another choice of orbitals often changes a share by 10 to 60% of itself, and typically moves a centre by 0.1 eV, or by 0.3 for an early metal's d and 0.7 for a metal's p."}, "notes": ["Our DFT code projects the states on free atoms' orbitals, made orthogonal by Löwdin's method, and our own script averages over energy, so counts and shares are approximate.", "A shell's centre is the mean energy of the middle 80% of its filled states, over all its element's atoms, and its marks are the means around their 10% and 90% points. Its count includes its share of the bonds, so a formally empty shell has one too.", "In our tests against measurement (in arXiv:1505.05245 and arXiv:2007.11150), r²SCAN put the d states of Zn and Cd 1.6 to 3.2 eV too high.", "Energies are from the valence-band top, and states are counted down to −17 eV. A shell may have gaps between its marks, so its centre is a mean and needn't be a level. Weight in a distant band can pull a mark far out, and the centre too.", "The shares of the highest filled and the lowest empty state are means over any states that are degenerate with them. Those within 0.3 eV can differ, since a flatter band nearby can outweigh that state.", "The empty d shell of Cs isn't projected on, so the other atoms' shares take in part of that weight.", "These states are calculated without spin–orbit coupling, which would split Cs 5p.", "The remaining notes are on the crystal's structure and ground state.", "The gap of a halide in r²SCAN+rVV10 is typically 25 to 35% too narrow, by our tests."], "caution": "Some of these results are doubtful; see the notes after them.", "structure": {"cell": {"a": 12.767, "c": 16.403}, "sites": [["Cs", "6a", 0, 0, 0.25], ["Cs", "18e", 0.3668, 0, 0.25], ["Cd", "6b", 0, 0, 0], ["Cl", "36f", 0.0217, 0.1807, 0.4061]], "relaxed_in": "r²SCAN+rVV10", "starting_structure": "a calculated one from the Alexandria database"}, "values": {"filled_shells": {"Cs 5p": {"electrons_per_atom": 6.0, "centre_eV": -5.92, "lower_mark_eV": -6.2, "upper_mark_eV": -5.6}, "Cd 4d": {"electrons_per_atom": 10.0, "centre_eV": -6.15, "lower_mark_eV": -6.3, "upper_mark_eV": -5.7}, "Cl 3p": {"electrons_per_atom": 5.8, "centre_eV": -0.7, "lower_mark_eV": -2.0, "upper_mark_eV": -0.1}}, "shares_within_0.3_eV_of_the_valence_band_top_percent": {"Cl 3p": 95, "Cd 4d": 2, "the rest": 2}, "shares_within_0.3_eV_of_the_conduction_band_bottom_percent": {"Cl 3p": 11, "the rest": 89}, "shares_of_the_highest_filled_state_percent": {"Cl 3p": 94, "Cd 4d": 4, "the rest": 1}, "shares_of_the_lowest_empty_state_percent": {"Cl 3p": 8, "the rest": 92}}, "ground_state": {"method": "r²SCAN+rVV10", "program": "our DFT code", "energy_above_hull_meV_per_atom": 6, "magnetic_order": "none"}, "notes_on_the_results": {"notes": ["The highest energy at which Cs 5p holds most of the states is −5.70 eV, and the next band begins 2.80 eV above that.", "The rest of the states lies in shells that aren't named, such as most elements' outer s, or in no orbital, as between the atoms. At the conduction-band bottom it is so large that the named shells are a poor description. Most metals' empty p shells aren't projected on, so their neighbours' counts and shares take in part of that weight."]}, "run_times": {"this_property": ["Our DFT code, r²SCAN+rVV10 single point with density of states (22 atoms, 3×3×3 k-mesh, 6×6×6 k-mesh for the density of states): 25 s on 16 vCPUs (Intel Xeon)."]}}